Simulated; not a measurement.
{"formula": "C6H18Si2Te", "space_group": "C2/c", "property": "band gap", "method": {"name": "HSE06, without phonons or spin–orbit coupling, but for the values that name the coupling", "program": "dft", "known_error": "In our tests on crystals of molecules or rare-gas atoms, HSE06's gap was 2 to 4.6 eV narrower than our G₀W₀'s and 3.8 narrower than one measured band gap, though 0.3 above one edge of absorption."}, "notes": ["The change that spin–orbit coupling makes to the gap is from HSE06 made self-consistent with it.", "Coordinates of k are in the reciprocal axes of the conventional cell."], "values": {"band_gap_eV": 4.92, "gap_type": "indirect", "valence_top_at": "zone-boundary point k = (0, 1, 0)", "conduction_bottom_at": "Γ", "least_direct_gap_eV": 5.13, "least_direct_gap_at": "Γ", "band_gap_with_spin_orbit_eV": 4.89, "least_direct_gap_with_spin_orbit_eV": 5.08}, "structure": {"cell": {"a": 9.446, "b": 10.891, "c": 11.594, "beta": 103.93}, "sites": [["Si", "8f", 0.1883, 0.1157, 0.2099], ["C", "8f", 0.1033, 0.2432, 0.1092], ["C", "8f", 0.2025, 0.3236, 0.6455], ["C", "8f", 0.1943, 0.4795, 0.8637], ["H", "8f", 0.0259, 0.2973, 0.1445], ["H", "8f", 0.0461, 0.2071, 0.0226], ["H", "8f", 0.1195, 0.2599, 0.6612], ["H", "8f", 0.105, 0.4238, 0.8807], ["H", "8f", 0.1475, 0.3979, 0.5888], ["H", "8f", 0.147, 0.4431, 0.3076], ["H", "8f", 0.1894, 0.3054, 0.0961], ["H", "8f", 0.2422, 0.0152, 0.5516], ["H", "8f", 0.2296, 0.2257, 0.403], ["Te", "4e", 0, 0.9674, 0.25]], "relaxed_in": "r²SCAN+rVV10", "starting_structure": "a calculated one from the Materials Project"}, "ground_state": {"method": "r²SCAN+rVV10", "program": "dft", "energy_above_hull_meV_per_atom": 28, "band_gap_eV": 4.26, "band_gap_with_spin_orbit_eV": 4.24, "magnetic_order": "none"}, "run_times": {"this_property": ["HSE06 single point with band energies, 2 runs (54 atoms): 13 s (9 k-points, bands at 1 k-point) and 31 s (12 k-points, bands at 4 k-points) on 16 vCPUs (Intel Xeon).", "HSE06+SOC single point with band energies (54 atoms, 9 k-points, bands at 1 k-point): 64 s on 32 vCPUs (Intel Xeon).", "Together these used 46 vCPU-minutes."]}}